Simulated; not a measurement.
{"material": "amorphous Hf₆₃Al₃₇ oxynitride with 13% N", "family": "amorphous high-κ oxides", "design": {"base": "Al", "second": "Hf", "second_percent": 63, "third": null, "third_percent": 0, "fourth": null, "fourth_percent": 0, "nitrogen": 13}, "nominal_atomic_percent": {"Al": 13.68, "Hf": 23.3, "N": 8.19, "O": 54.83}, "method": "One cell of this glass, which learned potentials quenched from the melt and DFT then relaxed. One cell's values scatter about the glass's. Springs kept the hot anions from pairing. So fast a quench leaves more disorder than a real glass has, and the composition may really crystallise or unmix. VASP then calculated the cells in r²SCAN+rVV10 at one k-point, without spin. A cell counts as relaxed if no force is over 0.15 eV/Å. A learned potential proposes how the ions follow a strain or a field, and directions in which it slides are pinned. That can leave one cell's modulus a fifth too high. The moduli are Voigt's averages, an upper bound. Neighbours are counted within 1.32 times the cation's usual distance to its three nearest anions, and their means are over the cations. The mean bond length averages each kind of bond's median. The formation energy is from the elements' crystals and molecules, whose runs had their own cutoff and k-meshes, with no correction. The electrons' responses are plain r²SCAN's. The spectrum is of independent electrons on a finer mesh, with the empty bands raised by HSE06's shift. Tauc's line is fitted where α is 30,000 to 200,000 per cm, and no gap is given where it ends well below the cells' lowest transitions. The index is at 633 nm, from ε∞ in a finite field, with that spectrum's dispersion.", "check_against_measurements": {"summary": "Against measurements on dense films and bulk glasses of oxides and oxynitrides, this method's mean error, and its root-mean-square error in a change, were: density 1% low and 5% (45 cases); Young's modulus 18% low and 21% (29 cases); index 1% high and 3% (34 cases); dielectric constant κ 3% low and 37% (76 cases); Tauc gap 13% low and 23% (31 cases, and 1 with no value). Over amorphous materials of all sorts, they were 1% high and 2% for 50 bond lengths, and 1% high and 13% for 53 coordination numbers. No formation energy or thermal conductivity was compared.", "properties": {"density": {"bar": "met", "least_change_taken_as_resolved": "12%"}, "Young's modulus": {"bar": "missed, with an error in a change of 21% (23% among films), against a bar of 11% and 64% for predicting no change", "least_change_taken_as_resolved": "26%"}, "refractive index": {"bar": "missed, with an error in a change of 4.1% among films, against a bar of 3.5% and 19% for predicting no change", "least_change_taken_as_resolved": "7%"}, "dielectric constant κ": {"bar": "missed, with an error in a change of 37% (45% among films), against a bar of 15% and 90% for predicting no change", "least_change_taken_as_resolved": "57%"}, "Tauc gap": {"bar": "missed, with an error in a change of 23%, against a bar of 9% and 39% for predicting no change", "least_change_taken_as_resolved": "26%"}, "mean bond length": {"bar": "missed, with an error in a change of 2.7% among films, against a bar of 2% and 22% for predicting no change", "least_change_taken_as_resolved": "4%"}, "mean coordination number": {"bar": "missed, with an error in a change of 13% (15% among films), against a bar of 10% and 69% for predicting no change", "least_change_taken_as_resolved": "17%"}}}, "atoms_in_the_cell": {"Al": 14, "Hf": 23, "N": 8, "O": 55}, "density_g_per_cm3": 7.881, "youngs_modulus_gpa": 171.486, "mean_coordination": 5.811, "mean_bond_length_angstrom": 2.027, "formation_energy_ev_per_atom": -3.28, "static_dielectric_constant": 17.071, "refractive_index": 2.069, "tauc_gap_ev": 4.2, "bulk_modulus_gpa": 149.903, "shear_modulus_gpa": 65.486, "electronic_dielectric_constant": 4.143, "hse06_gap_between_levels_at_gamma_ev": 4.556, "failures": [], "structure_from_the_learned_potential": {"cubic_cell_side_angstrom": 10.497, "positions_angstrom": {"Al": [[10.271, 2.025, 1.302], [5.027, 2.519, 3.486], [4.177, 7.221, 4.695], [2.197, 5.761, 3.368], [8.139, 1.57, 10.018], [9.875, 8.254, 6.291], [9.185, 4.753, 6.954], [5.339, 0.645, 1.607], [10.489, 9.806, 4.097], [5.959, 8.595, 3.274], [9.017, 0.447, 7.016], [8.272, 8.212, 8.771], [7.597, 0.496, 4.045], [1.275, 0.817, 6.478]], "Hf": [[0.6, 10.47, 9.724], [5.197, 8.387, 10.204], [8.6, 4.934, 10.216], [2.877, 8.666, 7.349], [8.353, 9.572, 1.237], [2.556, 2.947, 0.83], [5.36, 3.023, 10.019], [3.036, 0.3, 4.245], [0.171, 7.359, 0.219], [2.724, 8.529, 1.922], [3.88, 0.989, 8.021], [5.229, 5.778, 1.734], [6.02, 5.573, 7.849], [6.698, 2.41, 6.776], [1.201, 5.879, 6.091], [1.213, 3.127, 3.854], [7.921, 3.605, 2.472], [2.908, 5.77, 9.551], [6.274, 9.15, 6.677], [6.378, 5.018, 4.864], [0.99, 3.292, 8.4], [9.659, 6.498, 3.145], [3.721, 3.561, 6.177]], "N": [[2.409, 2.243, 7.211], [5.034, 3.028, 7.97], [9.378, 0.605, 0.475], [7.444, 4.479, 6.572], [1.667, 4.304, 10.064], [8.403, 9.185, 7.194], [5.538, 3.03, 5.229], [2.895, 10.309, 6.198]], "O": [[8.088, 1.222, 5.654], [3.678, 1.834, 9.871], [6.477, 1.395, 0.166], [5.791, 4.222, 3.044], [9.674, 6.393, 6.502], [6.799, 4.431, 9.315], [0.482, 5.342, 4.033], [10.419, 10.045, 5.895], [7.108, 4.972, 1.17], [2.413, 4.516, 4.989], [8.02, 1.524, 8.277], [3.931, 6.119, 3.2], [9.808, 5.599, 1.234], [4.678, 9.351, 8.512], [4.13, 8.74, 3.547], [4.824, 5.46, 6.166], [0.05, 1.076, 7.836], [8.743, 3.002, 0.536], [9.817, 2.954, 2.842], [2.395, 5.103, 7.602], [1.412, 1.836, 2.111], [8.201, 5.205, 3.746], [1.397, 6.977, 2.145], [4.527, 8.087, 6.247], [9.079, 10.406, 3.222], [7.022, 1.967, 3.128], [5.671, 0.559, 6.964], [3.265, 2.388, 4.258], [6.015, 7.008, 4.295], [0.193, 3.967, 6.404], [2.405, 6.989, 4.861], [2.276, 10.158, 8.671], [4.801, 0.691, 3.37], [9.012, 6.717, 9.476], [4.306, 9.779, 0.908], [4.704, 6.634, 8.976], [3.754, 7.146, 0.708], [1.073, 1.304, 4.742], [0.904, 1.971, 10.191], [9.559, 4.129, 8.611], [1.093, 7.875, 6.9], [2.218, 4.222, 2.401], [6.092, 7.589, 1.681], [6.672, 10.006, 2.243], [7.188, 8.921, 10.086], [6.683, 9.532, 4.707], [1.324, 9.217, 0.664], [9.907, 8.064, 4.447], [9.796, 8.926, 9.602], [6.873, 7.35, 7.846], [1.671, 7.252, 9.408], [1.62, 9.638, 3.337], [4.578, 2.348, 1.62], [9.403, 8.036, 1.77], [4.286, 4.572, 0.305]]}}, "structure_relaxed_by_dft": {"cubic_cell_side_angstrom": 10.488, "positions_angstrom": {"Al": [[10.268, 2.004, 1.324], [5.027, 2.521, 3.487], [4.184, 7.193, 4.71], [2.195, 5.741, 3.383], [8.139, 1.568, 10.021], [9.862, 8.247, 6.296], [9.184, 4.734, 6.918], [5.327, 0.644, 1.599], [0.002, 9.831, 4.117], [5.946, 8.601, 3.273], [9.013, 0.455, 7.014], [8.258, 8.206, 8.772], [7.591, 0.5, 4.047], [1.276, 0.815, 6.471]], "Hf": [[0.61, 10.452, 9.728], [5.183, 8.371, 10.198], [8.592, 4.921, 10.183], [2.884, 8.656, 7.336], [8.34, 9.559, 1.246], [2.555, 2.939, 0.843], [5.373, 3.049, 10.038], [3.026, 0.298, 4.228], [0.162, 7.347, 0.218], [2.715, 8.505, 1.935], [3.885, 0.996, 8.031], [5.215, 5.773, 1.726], [5.998, 5.571, 7.817], [6.702, 2.421, 6.773], [1.201, 5.881, 6.085], [1.198, 3.126, 3.872], [7.914, 3.606, 2.452], [2.898, 5.751, 9.527], [6.27, 9.153, 6.692], [6.385, 5.021, 4.833], [0.979, 3.254, 8.385], [9.669, 6.505, 3.143], [3.721, 3.563, 6.164]], "N": [[2.408, 2.229, 7.186], [5.022, 3.059, 7.965], [9.371, 0.598, 0.487], [7.433, 4.486, 6.548], [1.656, 4.282, 10.042], [8.391, 9.186, 7.199], [5.537, 3.035, 5.222], [2.898, 10.295, 6.182]], "O": [[8.093, 1.234, 5.65], [3.691, 1.847, 9.868], [6.478, 1.402, 0.18], [5.781, 4.212, 3.028], [9.667, 6.382, 6.499], [6.807, 4.435, 9.269], [0.479, 5.333, 4.04], [10.405, 10.038, 5.921], [7.056, 4.924, 1.122], [2.417, 4.525, 4.977], [8.021, 1.526, 8.28], [3.927, 6.106, 3.205], [9.763, 5.591, 1.239], [4.681, 9.345, 8.495], [4.122, 8.733, 3.548], [4.814, 5.483, 6.115], [0.057, 1.101, 7.838], [8.757, 3.001, 0.53], [9.806, 2.952, 2.842], [2.416, 5.104, 7.581], [1.418, 1.816, 2.137], [8.194, 5.207, 3.715], [1.381, 6.951, 2.156], [4.541, 8.078, 6.248], [9.068, 10.395, 3.225], [7.025, 1.969, 3.135], [5.67, 0.577, 6.967], [3.252, 2.387, 4.263], [6.018, 7.01, 4.266], [0.2, 3.944, 6.359], [2.406, 6.992, 4.864], [2.276, 10.145, 8.652], [4.794, 0.7, 3.362], [9.003, 6.711, 9.458], [4.293, 9.768, 0.909], [4.719, 6.622, 8.993], [3.737, 7.133, 0.713], [1.052, 1.271, 4.724], [0.912, 1.956, 10.212], [9.561, 4.126, 8.577], [1.089, 7.871, 6.899], [2.202, 4.212, 2.409], [6.082, 7.588, 1.665], [6.654, 10.0, 2.245], [7.173, 8.914, 10.079], [6.679, 9.532, 4.712], [1.33, 9.196, 0.662], [9.908, 8.07, 4.45], [9.78, 8.925, 9.601], [6.872, 7.337, 7.835], [1.66, 7.236, 9.399], [1.609, 9.607, 3.34], [4.582, 2.355, 1.616], [9.398, 8.032, 1.774], [4.251, 4.566, 0.311]]}}, "run_times": ["melt and quench on the learned potential PET-MAD-S 1.6 (with VASP's single points, to correct its pressure), 6 runs (100 to 103 atoms): 4,735 to 9,367 s each on 4 vCPUs (AMD EPYC).", "r²SCAN+rVV10 relaxation in VASP, 6 runs (100 to 103 atoms): 244 to 1,607 s each on 16 vCPUs (AMD EPYC, Intel Xeon).", "r²SCAN response to a field in VASP, 4 runs (100 atoms): 618 to 1,682 s each on 16 vCPUs (AMD EPYC, Intel Xeon).", "r²SCAN+rVV10 force constants in VASP, 4 runs (100 atoms): 414 to 714 s each on 16 vCPUs (AMD EPYC, Intel Xeon).", "r²SCAN+rVV10 elastic constants in VASP, 6 runs (100 to 103 atoms): 809 to 2,426 s each on 16 vCPUs (AMD EPYC, Intel Xeon).", "HSE06 levels in VASP, 4 runs (100 atoms): 218 to 279 s each on 16 vCPUs (AMD EPYC, Intel Xeon).", "r²SCAN optical spectrum in VASP, 4 runs (100 atoms): 541 to 818 s each on 16 vCPUs (AMD EPYC, Intel Xeon)."]}